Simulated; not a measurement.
{"formula": "Hf3Se2", "space_group": "I4/mmm", "property": "phonon-limited electrical resistivity", "method": {"name": "Harmonic phonons and their coupling to the electrons by linear response in PBEsol, with spin–orbit coupling, and then the Boltzmann equation, whose result our own script scales to the converged plasma energy", "program": "dft", "known_error": "In our tests on 16 heavy metals it gave 0.6 to 1.3 times the measured resistivities, and typically 0.85 times."}, "notes": ["The mesh of phonons stands for a supercell 15 Å wide. The electrons' smearing of 0.4 eV, with which the phonons were calculated, can hide a weak charge-density wave. For the sums over the Fermi surface, the phonons and their coupling were interpolated onto a much denser mesh.", "The resistivity that is given without an axis is the inverse of the conductivity's mean over directions, the mean free path is a mean too, and the plasma energy a root mean square.", "In our tests on 19 superconductors, which were without spin–orbit coupling, λ in PBEsol missed the value inferred from experiment by a factor of 1.4 on average.", "It's in PBEsol since we don't run r²SCAN's linear response with spin–orbit coupling."], "caution": "Some of these results are doubtful; see the notes after them.", "structure": {"cell": {"a": 3.542, "c": 16.819}, "sites": [["Hf", "2a", 0, 0, 0], ["Hf", "4e", 0, 0, 0.393], ["Se", "4e", 0, 0, 0.1692]], "relaxed_in": "r²SCAN+rVV10", "starting_structure": "a calculated one from the Alexandria database"}, "values": {"resistivity_300K_microohm_cm": 30, "resistivity_by_axis_300K_microohm_cm": {"a": 22, "c": 110}, "resistivity_rise_300K_percent_per_K": 0.35, "resistivity_77K_microohm_cm": 6.1, "resistivity_of_8nm_wire_along_best_of_three_axes_300K_microohm_cm": 41, "current_weighted_mean_free_path_300K_nm": 7.9, "drude_lifetime_300K_fs": 13, "electronic_thermal_conductivity_by_wiedemann_franz_300K_W_per_m_K": 24, "plasma_energy_eV": 3.5, "plasma_energy_by_axis_eV": {"a": 4.2, "c": 1.8}, "root_mean_square_fermi_speed_1e6_m_per_s": 0.55, "states_of_both_spins_at_fermi_level_per_eV_per_atom": 0.33, "electron_phonon_coupling_lambda": 0.29, "transport_electron_phonon_coupling": 0.34, "phonon_energy_below_which_half_of_the_transport_coupling_lies_meV": 9.9, "phonon_energy_below_which_half_of_the_resistivity_at_77K_lies_meV": 9.2}, "ground_state": {"method": "r²SCAN+rVV10", "program": "dft", "energy_above_hull_meV_per_atom": 39, "magnetic_order": "none"}, "notes_on_the_results": {"notes": ["The values aren't for the structure given, but for the one to which it relaxes again in PBEsol without dispersion forces or spin–orbit coupling, where its volume is 3.0% smaller.", "In μΩ cm, the resistivity is 1207 times the transport coupling, λ_tr, over the square of the plasma energy in eV, times 0.98 for how fully 300 K excites the phonons, and times 0.96 for the rest: the current favours the states that scatter least, and the bands change within kT of the Fermi level. The rise with temperature and the value at 77 K are by Ziman's formula, which at 77 K lay 10 to 80% above the full Boltzmann equation in our tests.", "The wire is a square one along a, the best of three directions at right angles, whose walls scatter every electron diffusely. Wires in other directions may differ: in our two tests on cubic metals, they gave up to 7% more in NiAl, and about twice as much in ReO₃.", "The mean free path isn't scaled to the converged plasma energy, and its convergence with the mesh for the Fermi surface wasn't checked. With an eighth of the points on the mesh for the Fermi surface, the resistivity comes out within 1%, and the wire's differs by under 1%. The full mesh's density of states is within 3% of the converged one. The phonons' own mesh wasn't refined. The phonons were calculated directly at none of the wavevectors that would double the primitive cell, so an instability there could be missed."]}, "run_times": {"this_property": ["PBEsol single point (5 atoms, 100 k-points): 4 s on 4 vCPUs (AMD EPYC).", "PBEsol relaxation, 2 runs (5 atoms): 15 s (800 k-points, 5 steps) and 16 s (512 k-points, 8 steps) on 4 vCPUs (AMD EPYC).", "PBEsol+SOC DFPT electron–phonon coupling with its ground state, Boltzmann resistivity and Eliashberg equations (5 atoms, 200 k-points, 25-point q-mesh, 5,400-point fine k- and q-mesh): 25 min on 60 vCPUs (AMD EPYC).", "Together these used 25 vCPU-hours."]}}